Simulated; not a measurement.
{"formula": "Ta3Fe", "space_group": "P4/mmm", "property": "magnetocrystalline anisotropy and orbital moments", "method": {"name": "r²SCAN with spin–orbit coupling, in the projected form, by second variation, summed by tetrahedra", "program": "dft", "known_error": "On 20 ferromagnetic metals in our tests, given their measured structures and orders, it had the measured easy direction for 16 and the anisotropy constant within a factor of two for 10, but another order can reverse its sign. r²SCAN has no unique form for spins that can tilt. On 60 random magnets with small cells, in the DFT code but with smearing, older PAW data and coarser k-meshes, the spin–orbit part in its multicollinear form, which we trust less, differed from the projected form's by a median of 21%, and had the other sign for 6. In the projected form, second variation came within 10% of self-consistent runs for 56 of the 58 of those that had both."}, "notes": ["With so heavy an element, second variation can be a third off a self-consistent result.", "The anisotropy is for 0 K, and includes the dipolar energy. We haven't tested the orbital moments against measurements.", "An element's sites are numbered as they come in the structure.", "The remaining notes are on the crystal's structure and ground state.", "r²SCAN puts the magnetic metals Cr, Fe and Co too low in energy beside many of their compounds, so one that has been made can seem unstable, most of all where that element is among its competing phases.", "r²SCAN can give a metal moments that are too large, or that the real one lacks, and can choose the wrong order."], "caution": "The crystal's structure or ground state is in some doubt; see the notes after the results.", "values": {"anisotropy_constant_MJ_per_m3": 3.46, "anisotropy_energy_meV_per_magnetic_atom": 1.4, "easy_axis": "c", "direction_is_clear_of_the_k_point_error": true, "orbital_moments_μB": {"spins along c": {"Ta2": -0.021, "Fe": 0.063}, "spins along a": {"Ta2": -0.031, "Fe": 0.068}}}, "structure": {"cell": {"a": 3.167, "c": 6.493}, "sites": [["Ta", "1a", 0, 0, 0], ["Ta", "2h", 0.5, 0.5, 0.268], ["Fe", "1b", 0, 0, 0.5]], "relaxed_in": "r²SCAN", "starting_structure": "a calculated one from the Alexandria database"}, "ground_state": {"method": "r²SCAN", "program": "dft", "energy_above_hull_meV_per_atom": 44, "magnetic_order": "antiferromagnetic"}, "notes_on_the_results": {"notes": ["In the calculated order, spins are parallel out to 6.33 Å, and opposed in all of the Fe–Fe pairs at 6.49 Å and in none at 7.08 Å. The real crystal's pattern can be another.", "Spin–orbit coupling is added to the collinear state by second variation. In r²SCAN the spin moments within atomic spheres are Ta2 ±0.25, Fe ±1.73 μB.", "The easy axis is c. Spins at right angles to it, along a, cost 1.41 meV per magnetic atom more, so K = 3.46 MJ/m³, to within about 0.12 from the k-points and how they are summed.", "In meV per magnetic atom, the energy along a less that along c is made of +1.38 from spin–orbit coupling in second variation with smearing, +0.04 from removing the smearing and −0.01 from the dipolar fields between the atoms (without a sample's shape). Half the change in each element's spin–orbit energy is Ta +1.25, Fe −0.07. That splits what two elements cause together equally between them, and would add up to the first part if second order were exact.", "Orbital moments are means over a site's atoms, projected on orthogonalised (Löwdin) atomic orbitals, in second variation, and positive where parallel to the atom's spin.", "The dipolar part is summed over the spin density of the run without spin–orbit coupling. It leaves out each atom's field on itself, taking an atom to be all the points that lie nearest to it.", "In its projected form, r²SCAN sees the spin density only along the direction that is being tested, so a tilt of the spins away from that direction has no exchange field.", "The finest k-mesh has 2,304 points. The directions' energies are summed on it by tetrahedra, which have no smearing but converge more slowly with the k-mesh. The density, the spin and orbital moments and the elements' shares have a Gaussian smearing of 0.1 eV. The PAW data and the cutoff, of 561 eV, are the defaults of the DFT code.", "The remaining notes are on the crystal's structure and ground state.", "Learned potentials relaxed some other structures of this formula and put them higher, and DFT didn't calculate them, so one may still be lower."]}, "run_times": {"this_property": ["r²SCAN single point (8 atoms, 288 k-points, spin-polarised): 33 s on 4 vCPUs (Intel Xeon).", "NumPy and SciPy, dipolar sum over the spin density: 4 s on 4 vCPUs (Intel Xeon).", "r²SCAN single point with force-theorem magnetic anisotropy, continued from the converged state (8 atoms, 288 k-points, 2,304-point k-mesh for the non-self-consistent bands, spin-polarised): 5.3 min on 4 vCPUs (Intel Xeon).", "Together these used 24 vCPU-minutes."]}}